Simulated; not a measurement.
{"formula": "La7Pt5", "space_group": "C2/m", "property": "electric field gradients and quadrupole couplings", "method": {"name": "r²SCAN", "program": "dft", "known_error": "These runs use's own PAW data, which differ from the ground state's."}, "notes": ["The gradients are for atoms at rest. Vzz is the tensor's principal value of largest size. A coupling is the size of eQVzz/h, for the isotope's tabulated quadrupole moment Q (Stone, IAEA, INDC(NDS)-0833, 2021). A site's number counts its element's sites in the structure's order.", "Spin–orbit coupling is left out, which can move the gradients at and beside Pt. In our tests it moved some heavy elements' by next to nothing, and Bi's in Bi₂Se₃ by over half."], "structure": {"cell": {"a": 13.989, "b": 4.129, "c": 12.743, "beta": 104.24}, "sites": [["La", "2a", 0, 0, 0], ["La", "4i", 0.1554, 0, 0.5519], ["La", "4i", 0.24, 0, 0.8591], ["La", "4i", 0.4568, 0, 0.7155], ["Pt", "2d", 0, 0.5, 0.5], ["Pt", "4i", 0.1974, 0, 0.3188], ["Pt", "4i", 0.384, 0, 0.0758]], "relaxed_in": "r²SCAN", "starting_structure": "a calculated one from the Alexandria database"}, "values": {"sites": {"La1": {"Vzz_1e21_V_per_m2": 8.97, "asymmetry": 0.03, "isotope": "139La", "quadrupole_coupling_size_MHz": 44.7, "highest_NQR_line_MHz": 9.57}, "La2": {"Vzz_1e21_V_per_m2": 7.05, "asymmetry": 0.28, "isotope": "139La", "quadrupole_coupling_size_MHz": 35.1, "highest_NQR_line_MHz": 7.46}, "La3": {"Vzz_1e21_V_per_m2": 5.22, "asymmetry": 0.45, "isotope": "139La", "quadrupole_coupling_size_MHz": 26.0, "highest_NQR_line_MHz": 5.45}, "La4": {"Vzz_1e21_V_per_m2": -6.79, "asymmetry": 0.23, "isotope": "139La", "quadrupole_coupling_size_MHz": 33.8, "highest_NQR_line_MHz": 7.21}, "Pt1": {"Vzz_1e21_V_per_m2": -4.7, "asymmetry": 0.38, "Vzz_axis": "towards a neighbouring La"}, "Pt2": {"Vzz_1e21_V_per_m2": -24.9, "asymmetry": 0.0, "Vzz_axis": "at 86° to its shortest bond (to La)"}, "Pt3": {"Vzz_1e21_V_per_m2": -11.1, "asymmetry": 0.1, "Vzz_axis": "towards a neighbouring La"}}}, "ground_state": {"method": "r²SCAN", "program": "dft", "energy_above_hull_meV_per_atom": 20, "magnetic_order": "none"}, "notes_on_the_results": {"notes": ["By Löwdin's projections in the DFT code, Pt1's d orbitals hold 8.98 electrons, and dxy + dx²−y² − (dxz + dyz)/2 − dz² is +0.03, with z along the axis of Vzz; Pt2's d orbitals hold 9.00 electrons, and dxy + dx²−y² − (dxz + dyz)/2 − dz² is −0.02, with z along the axis of Vzz; Pt3's d orbitals hold 8.97 electrons, and dxy + dx²−y² − (dxz + dyz)/2 − dz² is +0.01, with z along the axis of Vzz. These counts move charge from anions to cations, so they compare only between sites with like neighbours, and to about 0.03 electron. A positive imbalance makes Vzz more positive, but uneven p orbitals, which aren't counted, often outweigh it.", "The gradient at Pt1, Pt2 and Pt3 is what is left of large parts that cancel.", "At La1, La2, La3 and La4, a coarser mesh of k-points may change the gradient by up to a quarter, or by 0.04 × 10²¹ V/m² where it is small.", "We haven't compared a gradient at Pt1, Pt2 and Pt3 with measurement, so the known error doesn't cover it."]}, "run_times": {"this_property": ["r²SCAN single point with electric field gradients (12 atoms, 576 k-points): 59 s on 16 vCPUs (Intel Xeon).", "r²SCAN single point with electric field gradients on a coarser k-mesh as a check (12 atoms, 240 k-points): 63 s on 4 vCPUs (Intel Xeon).", "r²SCAN single point (12 atoms, 240 k-points): 23 s on 16 vCPUs (AMD EPYC).", "Together these used 26 vCPU-minutes."]}}